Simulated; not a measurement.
{"formula": "Sr2Pt3InGa4", "space_group": "P-4m2", "property": "electric field gradients and quadrupole couplings", "method": {"name": "r²SCAN", "program": "dft", "known_error": "In our tests on 74 crystals, 83 quadrupole couplings of various elements lay typically 10% from the measured ones, and within 25% four times in five, though small ones can be far off."}, "notes": ["Spin–orbit coupling is left out, which can move the gradients at and beside Pt and In. In our tests it moved some heavy elements' by next to nothing, and Bi's in Bi₂Se₃ by over half."], "caution": "Some of these results are doubtful; see the notes after them.", "values": {"sites": null}, "structure": {"cell": {"a": 4.363, "c": 10.834}, "sites": [["Sr", "2g", 0, 0.5, 0.2579], ["Pt", "1a", 0, 0, 0], ["Pt", "2g", 0, 0.5, 0.6221], ["In", "1b", 0.5, 0.5, 0], ["Ga", "1c", 0.5, 0.5, 0.5], ["Ga", "1d", 0, 0, 0.5], ["Ga", "2g", 0, 0.5, 0.8548]], "relaxed_in": "r²SCAN", "starting_structure": "a calculated one from the Alexandria database"}, "ground_state": {"method": "r²SCAN", "program": "dft", "energy_above_hull_meV_per_atom": 32, "magnetic_order": "none"}, "notes_on_the_results": {"notes": ["The gradients are for atoms at rest. Vzz is the tensor's principal value of largest size, in 10²¹ V/m², and η its asymmetry. A site's number counts its element's sites in the structure's order. None is given as a value, since a gradient at Pt didn't settle.", "The gradient at Pt1 didn't settle, since its Vzz of about +1.12 changes by 0.32 on a coarser mesh of k-points.", "At Pt2, Vzz = −9.51 along c (towards a neighbouring Ga) and η = 0.13.", "By Löwdin's projections, Pt2's d orbitals hold 9.03 electrons, and dxy + dx²−y² − (dxz + dyz)/2 − dz² is +0.01, with z along the axis of Vzz. These counts move charge from anions to cations, so they compare only between sites with like neighbours, and to about 0.03 electron. A positive imbalance makes Vzz more positive, but uneven p orbitals, which aren't counted, often outweigh it.", "Vzz at other sites: Sr +2.98, In −5.76, Ga1 −1.17, Ga2 −1.45, Ga3 −3.25.", "At another element's site that isn't called unsure, a coarser mesh of k-points may change the gradient by up to a quarter, or by 0.04 × 10²¹ V/m² where it is small."]}, "run_times": {"this_property": ["r²SCAN single point with electric field gradients, 2 runs (10 atoms, 800 eV cutoff): 50 s (968 k-points) and 88 s (1,960 k-points) on 16 vCPUs (AMD EPYC).", "r²SCAN single point (10 atoms, 432 k-points): 30 s on 4 vCPUs (AMD EPYC).", "Together these used 39 vCPU-minutes."]}}